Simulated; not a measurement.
{"formula": "CaZnSn", "space_group": "P6_3/mmc", "property": "band gap", "method": {"name": "HSE06, without phonons or spin–orbit coupling, but for the values that name the coupling", "program": "dft", "known_error": "In our tests HSE06 closed several narrow gaps, of up to 0.3 eV, and an optical one of 0.75 eV. A zero can also be false where the real crystal has a lower symmetry."}, "notes": ["The remaining notes are on the crystal's structure and ground state.", "A real form can lie above another if it is made at high pressure or temperature. DFT can also misrank two forms, as r²SCAN puts rutile above anatase, and hcp Co above bcc."], "caution": "The crystal's structure or ground state is in some doubt; see the notes after the results.", "values": {"band_gap_eV": 0.0, "band_gap_with_spin_orbit_eV": 0.0}, "structure": {"cell": {"a": 4.538, "c": 8.436}, "sites": [["Ca", "2a", 0, 0, 0], ["Zn", "2c", "1/3", "2/3", 0.25], ["Sn", "2d", "1/3", "2/3", 0.75]], "relaxed_in": "r²SCAN", "starting_structure": "a calculated one from the Materials Project"}, "ground_state": {"method": "r²SCAN", "program": "dft", "energy_above_hull_meV_per_atom": 24, "band_gap_eV": 0.0, "band_gap_with_spin_orbit_eV": 0.0, "magnetic_order": "none"}, "notes_on_the_results": {"notes": ["The valence and conduction bands overlap, by at least 0.41 eV.", "When HSE06 is made self-consistent with spin–orbit coupling, any gap is still under 0.05 eV.", "The remaining notes are on the crystal's structure and ground state.", "The crystal lies 24 meV per atom above another structure of this formula, a measured one (COD 1527393) in space group P6_3mc."]}, "run_times": {"this_property": ["HSE06 single point with band energies (6 atoms, 144 k-points, bands at 1 k-point): 16 s on 16 vCPUs (AMD EPYC).", "HSE06+SOC single point (6 atoms, 144 k-points): 3.2 min on 16 vCPUs (AMD EPYC).", "Together these used 55 vCPU-minutes."]}}